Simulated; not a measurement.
{"formula": "Fe2Co4AlSi", "space_group": "R-3m", "property": "optical response and colour of a metal", "method": {"name": "r²SCAN", "program": "dft", "known_error": "In our tests on 21 metals, its reflectance near 633 nm missed the measured one by 4 percentage points in the median, but by 19 to 28 in copper, TiN and AuAl₂, and in an earlier test by 38 in VN."}, "notes": ["The spectrum is that of independent particles, without local fields or spin–orbit coupling. The free electrons' damping isn't calculated, but taken as 0.1 eV. The transitions between bands are smeared by 0.1 eV, and their lifetimes, which would smooth peaks and dips, are left out.", "A reflectance is a flat surface's at normal incidence, and the colour is that of its mirror reflection in daylight. They and ε are means over polarisations. The film is free-standing and has that mean ε, and the sunlight is AM1.5G. The sphere is far smaller than the wavelength, and a value for a range is a mean over photon energy. The dip is the lowest clear local minimum from 390 to 750 nm, and its place is only rough.", "These are the figures of the magnetic order that is given, and can change much with that order. The plasma energy and colour can be far off if the moments are false.", "The lowest plasmon is taken as the first energy at which ε₁ rises through zero with an ε₂ under 2, or under 5 if that zero is sharp. The strongest peak of energy loss can lie far higher.", "The remaining notes are on the crystal's structure and ground state.", "r²SCAN can give a metal moments that are too large, or that the real one lacks, and can choose the wrong order."], "structure": {"cell": {"a": 3.979, "c": 19.494}, "sites": [["Fe", "6c", 0, 0, 0.2507], ["Co", "6c", 0, 0, 0.1273], ["Co", "6c", 0, 0, 0.3775], ["Al", "3a", 0, 0, 0], ["Si", "3b", 0, 0, 0.5]], "relaxed_in": "r²SCAN", "starting_structure": "a guess, made by putting other elements into another crystal's structure, and relaxing or resizing it with learned potentials"}, "values": {"unscreened_plasma_energy_of_free_electrons_eV": 5.54, "least_unscreened_plasma_energy_over_polarisations_eV": 5.16, "polarisation_of_plasmon_and_onset": "none, as they are those of the mean ε", "lowest_plasmon_eV": 1.27, "interband_onset_eV": null, "width_of_clear_window_above_plasmon_eV": 0.0, "reflectance_percent": {"450 nm": 58, "550 nm": 64, "633 nm": 55, "650 nm": 53}, "permittivity_at_633_nm": {"ε1": 24, "ε2": 29}, "dip_in_reflectance": {"wavelength_nm": 420, "reflectance_percent": 49}, "interband_ε2": {"0.5 eV": 21, "0.75 eV": 12, "1 eV": 4.3, "1.25 eV": 2.3, "1.5 eV": 5.2, "2 eV": 33, "3 eV": 13, "5 eV": 6.1}, "colour_CIELAB": {"L*": 84, "a*": -9, "b*": 3, "C*": 9}, "sunlight_absorbed_by_an_opaque_piece_percent": 41, "daylight_through_a_10_nm_film_percent": 11, "width_of_hyperbolic_range_eV": 0.0, "absorption_of_a_small_sphere_in_water_um2_per_um3": {"400 to 700 nm": 12, "700 to 1350 nm": 7.8}, "mean_interband_ε2_from_800_to_2500_nm": 7.3}, "ground_state": {"method": "r²SCAN", "program": "dft", "energy_above_hull_meV_per_atom": 0, "magnetic_order": "ferromagnetic"}, "notes_on_the_results": {"notes": ["The free electrons' plasma energy is 5.54 eV (5.7 across c and 5.2 along c). With the transitions between bands, the lowest plasmon lies at 1.27 eV, where the mean ε₁ rises through zero and ε₂, with the free electrons' part, is 3.7. With such a loss a zero counts only if its width is under a fifth of its energy, and this one's width is 0.12 eV, which depends on the assumed damping. By axis, the lowest plasmons are: 1.27 eV across c and none under 8 eV (a zero at 1.28 eV is too damped) along c.", "Up to 8 eV, the mean ε₂ of the transitions between bands has a local peak of 41 at 2.2 eV. It is already over 1 at 0.3 eV, the lowest energy that is looked at, so no onset is given. It is over 1 at the plasmon, so no clear window, in which it would stay under 1, opens there.", "Between 0.5 and 5 eV, a small sphere of it in water absorbs with its most prominent peak at 1.22 eV, where its cross-section for each volume is 35 μm² per μm³ and ε is −3.1 + 3.0i for the polarisation that absorbs most. By 5 eV that cross-section has risen further, to 66. The sphere's plasmon needs ε₁ near −3.5 and a small ε₂.", "From 7.63 eV to 7.69 eV, ε₁ is negative for one polarisation and positive for another. But to count as hyperbolic it has to be larger in size than ε₂ in both, and no such range is 0.05 eV wide. Within that stretch it comes nearest at 7.67 eV, where ε is 0.07 + 6.9i across c and −0.07 + 7.1i along c."]}, "run_times": {"this_property": ["r²SCAN single point with independent-particle optics (8 atoms, 1,323 k-points, 60 empty bands, k·p interpolation between the k-points, spin-polarised): 16 min on 16 vCPUs (AMD EPYC)."]}}